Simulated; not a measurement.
{"series": "Capture at the (0/-1) level of Ge_Ga in wurtzite GaN, alone and with a neighbouring defect", "what_changes": "the neighbour", "about": "These values are gathered from the members' own records, and the series may have further members that aren't given here. A pair of members is compared in the methods that have both. The methods disagree on it if two put it in opposite orders, each by more than any stated margin, and it's otherwise too close to tell if one is within that margin. Signs are counted likewise. A percentage is null where the mean size is within the margin. Agreement between methods doesn't show that they're right.", "quantities": [{"quantity": "the level above the valence band, in eV", "methods_and_checks": ["DFT, in supercells of 120 to 224 sites, with the screened hybrid HSE06, r²SCAN with 1/ε∞ of exact exchange (DD-r²SCAN), the middle-range hybrid HISS and plain r²SCAN. Each has its own band edges and its own curves, along the line between the two charges' minima. A small v is a vacancy. HSE06's levels passed their lab check, missing 55 measured ones, mostly in Si, Ge and GaN, by 0.13 eV on average (10% of the gap), while HISS's and r²SCAN's failed it. HSE06's differences within a host missed by 0.14 eV, nearly their own mean size, its only three in oxides were about 0.4 eV too shallow, and no gate oxide or silicon nitride was checked."], "members": [{"member": "Ge_Ga–v_Ga", "note": "Its own record has further notes.", "DD-r²SCAN": 1.76, "HISS": 1.89, "r²SCAN": 1.0}, {"member": "Ge_Ga–Li_Ga", "note": "Its own record has further notes.", "DD-r²SCAN": 1.09, "HISS": 1.23, "r²SCAN": 0.35}]}, {"quantity": "the mean of the two charges' relaxation energies, in eV", "methods_and_checks": ["DFT, in supercells of 120 to 224 sites, with the screened hybrid HSE06, r²SCAN with 1/ε∞ of exact exchange (DD-r²SCAN), the middle-range hybrid HISS and plain r²SCAN. Each has its own band edges and its own curves, along the line between the two charges' minima. A small v is a vacancy. These missed their lab check: 20 in HSE06, mostly in GaN, were too large by 0.17 eV on average (53% of their mean), as an offset and not a factor, though changes within a host were good to 28%."], "members": [{"member": "Ge_Ga–v_Ga", "note": "Its own record has further notes.", "DD-r²SCAN": 0.61, "r²SCAN": 0.37}, {"member": "Ge_Ga–Li_Ga", "note": "Its own record has further notes. r²SCAN's rests on an extended curve.", "DD-r²SCAN": 0.76, "HISS": 0.88, "r²SCAN": 0.48}]}, {"quantity": "the classical barrier to capturing an electron, in eV, where the level is in the gap and the curves give one under 2.5", "methods_and_checks": ["DFT, in supercells of 120 to 224 sites, with the screened hybrid HSE06, r²SCAN with 1/ε∞ of exact exchange (DD-r²SCAN), the middle-range hybrid HISS and plain r²SCAN. Each has its own band edges and its own curves, along the line between the two charges' minima. A small v is a vacancy. These missed their lab check: half of 16 in HSE06 were 0.12 to 2.3 eV where the measured activation energy is under 0.09, so a high one doesn't show that the real capture is slow."], "members": [{"member": "Ge_Ga–v_Ga", "note": "Its own record has further notes. HSE06's, DD-r²SCAN's, HISS's and r²SCAN's rest on an extended curve."}, {"member": "Ge_Ga–Li_Ga", "note": "Its own record has further notes."}]}, {"quantity": "the classical barrier to capturing a hole, in eV, where the level is in the gap and the curves give one under 2.5", "methods_and_checks": ["DFT, in supercells of 120 to 224 sites, with the screened hybrid HSE06, r²SCAN with 1/ε∞ of exact exchange (DD-r²SCAN), the middle-range hybrid HISS and plain r²SCAN. Each has its own band edges and its own curves, along the line between the two charges' minima. A small v is a vacancy. These missed their lab check: half of 16 in HSE06 were 0.12 to 2.3 eV where the measured activation energy is under 0.09, so a high one doesn't show that the real capture is slow."], "members": [{"member": "Ge_Ga–v_Ga", "note": "Its own record has further notes. HSE06's is not found, as the level stops moving. DD-r²SCAN's and HISS's rest on an extended curve. In HSE06 the carrier moves to other atoms on the way to the valence band, and the curves follow it."}, {"member": "Ge_Ga–Li_Ga", "note": "Its own record has further notes. HSE06's, DD-r²SCAN's, HISS's and r²SCAN's rest on an extended curve.", "DD-r²SCAN": 0.07, "HISS": 0.06, "r²SCAN": 0.0}]}]}